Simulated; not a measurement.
{"formula": "C16H15N3OS", "space_group": "P-1", "property": "refractive index and optical absorption", "method": {"name": "r²SCAN+rVV10 by independent particles, moved to HSE06's gap, without excitons, local fields, phonons or spin–orbit coupling", "program": "dft", "known_error": "In our tests on three crystals of molecules or rare-gas atoms the refractive index was 6 to 9% too high, partly because their relaxed cells are denser than the measured ones."}, "notes": ["Local fields, which are strong in a molecule or a molecular ion, would lower the index most along its bonds, and can halve the birefringence, though they hardly changed a carbonate's.", "The onsets rest on HSE06's gap, which is too narrow in such crystals, and leave out excitons, which lower a real edge and so take back much of that error, or reverse it. In our two tests, that gap lay 0.3 and 0.4 eV above the measured edge of absorption.", "Coordinates of k are in the reciprocal axes of the conventional cell.", "The remaining notes are on the crystal's structure and ground state.", "In a crystal of molecules, the gap in r²SCAN+rVV10 was typically 35 to 45% narrower than by G₀W₀ in our tests."], "values": {"refractive_index_at_long_wavelengths": 1.8, "electronic_permittivity": 3.23, "refractive_index_at_589_nm": 1.84, "refractive_index_at_589_nm_by_polarisation": {"at 30° from b": 1.74, "at 42° from c": 1.84, "at 49° from c": 1.95}, "birefringence_at_long_wavelengths": 0.186, "birefringence_at_589_nm": 0.208, "abbe_number": 23, "onset_of_direct_absorption_at_1_per_μm_eV": 4.51, "onset_above_band_gap_eV": 0.06, "onset_of_direct_absorption_at_10_per_μm_eV": 4.76, "direct_absorption_at_589_nm_per_μm": 0, "efficiency_of_an_ideal_solar_cell_0.5_μm_thick_by_direct_absorption_percent": 0.0}, "structure": {"cell": {"a": 6.744, "b": 9.62, "c": 11.307, "alpha": 74.24, "beta": 80.72, "gamma": 83.42}, "sites": [["C", "2i", 0.0136, 0.0405, 0.2295], ["C", "2i", 0.0089, 0.8924, 0.6735], ["C", "2i", 0.1565, 0.1174, 0.3825], ["C", "2i", 0.2018, 0.9836, 0.1862], ["C", "2i", 0.2218, 0.4197, 0.0198], ["C", "2i", 0.228, 0.9138, 0.0805], ["C", "2i", 0.223, 0.7421, 0.5626], ["C", "2i", 0.2714, 0.3287, 0.9411], ["C", "2i", 0.2635, 0.5644, 0.9779], ["C", "2i", 0.2955, 0.4644, 0.383], ["C", "2i", 0.3445, 0.0595, 0.3395], ["C", "2i", 0.3677, 0.9942, 0.2424], ["C", "2i", 0.3647, 0.3814, 0.8205], ["C", "2i", 0.3577, 0.6186, 0.8581], ["C", "2i", 0.4071, 0.5261, 0.7807], ["C", "2i", 0.4328, 0.6759, 0.5591], ["H", "2i", 0.1189, 0.966, 0.8114], ["H", "2i", 0.0853, 0.8822, 0.0662], ["H", "2i", 0.14, 0.1643, 0.4607], ["H", "2i", 0.1173, 0.6573, 0.6036], ["H", "2i", 0.1394, 0.3973, 0.565], ["H", "2i", 0.1502, 0.3783, 0.1141], ["H", "2i", 0.1971, 0.796, 0.4673], ["H", "2i", 0.2377, 0.2162, 0.9742], ["H", "2i", 0.2259, 0.6336, 0.0406], ["H", "2i", 0.291, 0.9874, -0.0062], ["H", "2i", 0.3323, 0.8175, 0.0976], ["H", "2i", 0.4063, 0.3127, 0.7573], ["H", "2i", 0.3967, 0.7299, 0.8252], ["H", "2i", 0.4739, 0.0635, 0.3839], ["H", "2i", 0.5148, 0.9474, 0.212], ["O", "2i", 0.2005, 0.8421, 0.6377], ["N", "2i", 0.2692, 0.3905, 0.5032], ["N", "2i", 0.4338, 0.3036, 0.5401], ["N", "2i", 0.4904, 0.4212, 0.342], ["S", "2i", 0.1303, 0.5795, 0.3019]], "relaxed_in": "r²SCAN+rVV10", "starting_structure": "a measured one from the Crystallography Open Database"}, "ground_state": {"method": "r²SCAN+rVV10", "program": "dft", "energy_above_hull_meV_per_atom": 218, "magnetic_order": "none"}, "notes_on_the_results": {"notes": ["Every transition is moved up by 0.79 eV, which makes the least direct gap 4.49 eV, as in HSE06. The band gap in HSE06 is 4.45 eV, and without phonons nothing is absorbed between the two.", "The transition across r²SCAN+rVV10's least direct gap, at the zone-boundary point k = (0.5, 0.5, 0.5), is weak: its Kane energy 2|p|²/m is 0.30 eV, as a mean over polarisations. That is summed over the 2 transitions within about 0.03 eV of the lowest. The first transition at that point whose mean Kane energy is 1 eV or more lies 0.71 eV higher.", "Some polarisation reaches 1 per μm at 4.49 eV, and at 4.62 eV all of them do, a spread of 0.12 eV. The first polarisation lies at 26° from a and the last at 27° from b, 88° apart.", "Up to 11 eV, the mean ε₂, smoothed by 0.1 eV, has peaks of 5.2 at 5.7 eV and 1.7 at 7.8 eV.", "The remaining notes are on the crystal's structure and ground state.", "Its volume ends 7% smaller than in the measured structure from which it began. The calculation leaves out thermal and zero-point expansion."]}, "run_times": {"this_property": ["HSE06 single point with band energies (72 atoms, 12 k-points, bands at 8 k-points): 35 s on 32 vCPUs (AMD EPYC).", "r²SCAN+rVV10 single point with independent-particle optics (72 atoms, 30 k-points, 277 bands, k·p interpolation between the k-points): 79 s on 16 vCPUs (Intel Xeon).", "r²SCAN+rVV10 single point with independent-particle optics (72 atoms, 30 k-points, 1 k-point for the optics, 108 empty bands): 51 s on 16 vCPUs (Intel Xeon).", "Together these used 53 vCPU-minutes."]}}